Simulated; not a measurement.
{"formula": "PtVSe4", "space_group": "Cm", "property": "effective masses", "method": {"name": "r²SCAN+rVV10 without spin–orbit coupling or phonons, as the bare bands' conductivity masses, averaged over each edge's carriers at 300 K", "program": "The DFT code and BoltzTraP2 26.3.1", "known_error": "We have no test on magnets, whose masses depend strongly on the functional."}, "notes": ["The layers lie in the bc plane.", "A carrier's mass is the harmonic mean over directions.", "The distance to the next band is the least at one k-point, among the states within 0.1 eV of the edge.", "A density-of-states mass is that of one band with both spins which would hold as many carriers.", "Spin–orbit coupling on its heavy atoms can change the masses markedly.", "The moments are held in their order, which a real crystal may have lost at 300 K. Another order, even of nearly the same energy, can halve or double a heavy mass.", "Coordinates of k are in the reciprocal axes of the conventional cell.", "The remaining notes are on the crystal's structure and ground state.", "Without a U, the gap in r²SCAN+rVV10 of a compound with moments on an open d shell can be several times too narrow.", "r²SCAN+rVV10 can choose the wrong magnetic order, or give one to a crystal that really has none."], "caution": "Some of these results are doubtful; see the notes after them.", "structure": {"cell": {"a": 12.399, "b": 3.594, "c": 5.891, "beta": 100.22}, "sites": [["Pt", "2a", 0, 0, 0], ["V", "2a", 0.4957, 0, 0.5766], ["Se", "2a", 0.1052, 0, 0.4051], ["Se", "2a", 0.3929, 0, 0.1501], ["Se", "2a", 0.6331, 0, 0.9112], ["Se", "2a", 0.8625, 0, 0.6248]], "relaxed_in": "r²SCAN+rVV10", "starting_structure": "a calculated one from the Alexandria database"}, "values": {"electron_mass_mₑ": 0.92, "electron_masses_by_direction_mₑ": {"at 2° from c": 0.51, "along b": 0.85, "at 2° from the normal to the bc plane": 7.7}, "electron_mass_within_layers_mₑ": 0.64, "electron_density_of_states_mass_mₑ": 2.0, "effective_density_of_conduction_states_at_300_K_per_cm3": 7e+19, "conduction_bottom_at": "near k = (0, 0.49, 0)", "distance_to_the_next_conduction_band_of_its_spin_eV": 0.26, "distance_to_the_conduction_bottom_of_the_other_spin_eV": 0.07, "hole_mass_mₑ": 1.0, "hole_masses_by_direction_mₑ": {"at 12° from the normal to the bc plane": 0.63, "at 12° from c": 1.4, "along b": 1.6}, "hole_mass_within_layers_mₑ": 1.5, "hole_density_of_states_mass_mₑ": 1.2, "effective_density_of_valence_states_at_300_K_per_cm3": 3.3e+19, "valence_top_at": "near k = (0.16, 0.01, −0.16)", "distance_to_the_next_valence_band_of_its_spin_eV": 0.29, "distance_to_the_valence_top_of_the_other_spin_eV": 0.12}, "ground_state": {"method": "r²SCAN+rVV10", "program": "dft", "energy_above_hull_meV_per_atom": 49, "magnetic_order": "ferromagnetic"}, "notes_on_the_results": {"notes": ["The gap of these bands, 0.31 eV, is well under HSE06's, 0.70, but HSE06 can overstate the gaps of such compounds, so either may be the nearer.", "The real crystal may be a metal, without these band edges."]}, "run_times": {"this_property": ["r²SCAN+rVV10 single point with band energies, 6 runs (6 atoms, 384 k-points, spin-polarised): from 12 s (bands at 1 k-point) to 26 s (bands at 320 k-points) on 16 vCPUs (AMD EPYC), summing to 2.1 min.", "BoltzTraP2, band interpolation and Boltzmann transport (6 atoms, 8 bands, 649 irreducible k-points): 12 s on 4 vCPUs (AMD EPYC).", "Together these used 34 vCPU-minutes."]}}